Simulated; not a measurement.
{"formula": "MnFe2Se4", "space_group": "C2/m", "property": "relaxed structure and formation energy", "method": {"name": "r²SCAN", "program": "dft", "known_error": "On layered and molecular crystals in our tests, it missed measured formation enthalpies by 0.09 eV per atom on average, and without dispersion forces made volumes 4% too large. Its competing phases and elements may have used any of our builds. Put on one zero, their energies agreed within 0.13 meV per atom in nine of ten, but about one magnetic run in fifty ended in another state."}, "notes": ["A learned potential took the relaxation's first steps, and DFT finished it. No distortion of lower symmetry was looked for, except any that an order of spins or orbitals brings, so the crystal may be unstable against one.", "The hull is built from a list of measured and predicted phases of these elements, in the same method. Most of those were relaxed by a learned potential and then loosely by DFT, which in a few left the potential's cell as it was.", "In our tests the cohesive energies of 22 transition metals missed by 0.4 eV per atom on average, and a compound carries its elements' errors in proportion.", "A label such as Se1 counts that element's sites, in the structure's order.", "Our list of phases has no other structure of this formula, so none was compared.", "r²SCAN can give a metal moments that are too large, or that the real one lacks, and can choose the wrong order."], "caution": "Some of these results are doubtful; see the notes after them.", "values": {"formation_energy_eV_per_atom": -0.48, "energy_above_hull_meV_per_atom": 81, "cohesive_energy_eV_per_atom": 3.72, "band_gap_eV": 0.0, "states_at_fermi_level_per_eV_per_atom": 0.11, "unenhanced_sommerfeld_coefficient_mJ_per_K2_per_mol_of_atoms": 0.25, "density_g_per_cm3": 5.36, "volume_Å3_per_atom": 21.37, "magnetic_order": "antiferromagnetic", "kind_of_order_is_decided_in_this_method": true, "net_moment_μB_per_formula_unit": 0.0, "dimensions_of_bonding": 2, "is_polar": false, "nearest_neighbours_Å": {"Fe–Se": 2.39, "Mn–Se": 2.59}, "neighbours": {"Mn": "6 Se (4 at 2.59 and 2 at 2.79 Å) and 2 Fe at 2.85 Å [MnSe₆ octahedron, angles 84 to 96°]", "Fe": "5 Se (1 at 2.39, 2 at 2.50 and 2 at 2.54 Å) and 1 Mn at 2.85 Å", "Se1": "3 Fe (1 at 2.39 and 2 at 2.50 Å) and 1 Mn at 2.79 Å", "Se2": "2 Fe at 2.54 Å and 2 Mn at 2.59 Å"}, "shortest_distances_of_other_pairs_Å": {"Fe–Fe": 3.04, "Mn–Mn": 3.47}, "lowest_mixture_of_other_formulas": [{"formula": "Fe4Se5", "space_group": "P4/n", "share_of_atoms": 0.514, "formation_energy_eV_per_atom": -0.429, "structure_is_from": "our own calculations"}, {"formula": "Mn2FeSe4", "space_group": "Fd-3m", "share_of_atoms": 0.4, "formation_energy_eV_per_atom": -0.705, "structure_is_from": "our own calculations"}, {"formula": "MnSe2", "space_group": "P-3m1", "share_of_atoms": 0.086, "formation_energy_eV_per_atom": -0.675, "structure_is_by_analogy": true}], "energy_above_that_mixture_meV_per_atom": 81}, "structure": {"cell": {"a": 13.707, "b": 3.466, "c": 7.02, "beta": 116.25}, "sites": [["Mn", "2a", 0, 0, 0], ["Fe", "4i", 0.2302, 0, 0.157], ["Se", "4i", 0.127, 0, 0.7799], ["Se", "4i", 0.3703, 0, 0.7329]], "relaxed_in": "r²SCAN", "before_relaxation": {"source": "a calculated one from the Alexandria database", "space_group": "C2/m", "cell": {"a": 12.551, "b": 3.651, "c": 6.163, "beta": 119.24}, "sites": [["Mn", "2a", 0, 0, 0], ["Fe", "4i", 0.2516, 0, 0.2112], ["Se", "4i", 0.1205, 0, 0.7714], ["Se", "4i", 0.3576, 0, 0.6954]]}}, "notes_on_the_results": {"notes": ["The states at the Fermi level are averaged over about 0.1 eV. Its bands overlap so little that this average may be what gives it most of them, so they and the Sommerfeld coefficient are only rough.", "Through its 6 Se, Mn shares faces with 2 Fe, edges with 2 Mn, and corners with 8 Fe. Through its 5 Se, Fe shares a face with 1 Mn, edges with 4 Fe, and corners with 4 Mn.", "The strongest bonds, judged by their lengths, form layers, and the shortest contact between those is Fe–Se at 3.63 Å.", "The formation energy is relative to antiferromagnetic δ-Mn (lower in r²SCAN than its usual form), ferromagnetic bcc Fe and trigonal Se.", "The MnSe₂ in the mixture lies 46 meV per atom below a measured form, which is in space group Pa-3 (COD 1010097).", "Any gap is under 0.05 eV, as the valence and conduction bands touch or nearly do.", "Its bands, in r²SCAN, touch or overlap only slightly, and that functional can close a real gap."]}, "run_times": {"relaxation_and_ground_state": ["The learned potential PET-OMat, first guess at the structure, which DFT may not use (7 atoms): 18 s on 4 vCPUs (AMD EPYC).", "r²SCAN single point, 5 runs (7 atoms, spin-polarised): from 21 s (80 k-points) to 47 s (288 k-points, light settings) on 4 vCPUs (Intel Xeon), summing to 2.5 min.", "r²SCAN single point, 38 runs (spin-polarised): from 15 s (7 atoms, 384 k-points, light settings) to 59 s (14 atoms, 336 k-points) on 16 vCPUs (Intel Xeon), summing to 16 min.", "r²SCAN relaxation, 17 runs (spin-polarised): from 18 s (7 atoms, 288 k-points, 2 steps) to 2.7 min (7 atoms, 288 k-points, 8 steps) on 16 vCPUs (Intel Xeon), summing to 15 min.", "r²SCAN single point (7 atoms, 384 k-points, spin-polarised, light settings): 31 s on 16 vCPUs (Intel Xeon).", "r²SCAN single point with band energies, 3 runs (14 atoms, 300 k-points, spin-polarised): from 43 s (bands at 32 k-points) to 72 s (bands at 211 k-points) on 16 vCPUs (Intel Xeon), summing to 2.7 min.", "Together these used 9.2 vCPU-hours."]}}